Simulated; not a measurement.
{"material": "amorphous Sr₀.₈Al₀.₂O₁.₁ on Si₃Ge", "family": "amorphous insulators on silicon, germanium and other cubic channels", "design": {"channel": "Si3Ge", "host": "Sr", "guest": "Al", "share": 0.2, "nitrogen": 0}, "what": "one cell of amorphous Sr₀.₈Al₀.₂O₁.₁", "formula": "Al10Sr40O55", "method": "Quenched from the melt with the learned potential PET-MAD, which also gave the vibrations, and relaxed with its cell in r²SCAN (our DFT code). The gap with vibrations is from one snapshot, so its difference from the gap at rest is noisy. A gap is at Γ. It passes over one filled level for every 20 anions, and up to as many empty ones that are spread over fewer than ten atoms. Our DFT code is version 0.2.0, and VASP is version 6.6.1, in our patched build r10. PET-MAD gives forces in two ways, as the gradient of its energy and by a quicker direct prediction, which needn't agree with it. This cell was quenched with the gradient, and the glasses in the method's own check against measurements with the direct forces. The optical permittivity is from r²SCAN in VASP.", "check_against_measurements": {"summary": "This method failed its check, against internal photoemission from one group on 12 channels and photoemission from seven groups on silicon. Between channels, a change in the insulator's conduction edge over the channel's valence edge was 0.68 eV off (root mean square), where 0.5 was allowed and predicting no change gives 0.70. A change of insulator was 0.69 eV off for electrons, against 0.64, and 0.87 for holes, against 0.92. Without silica, both were about twice as far off as predicting no change. Against internal photoemission, the conduction edges of insulators other than silica lay 0.5 eV too low on silicon, on average, and 0.5 eV too high on germanium. Barriers for holes were 0.7 eV too high on average, and Al₂O₃'s and HfO₂'s on silicon 0.9 to 2.3 eV too high. Nine of the alloy channels weren't compared, SiGe among them. The channel's gap, which the barrier for electrons subtracts, is unchecked, as are the density, the permittivity and the bonds.", "properties": {}}, "caveats": ["By our own rule, a cell is partly crystallised if its cations' strongest Bragg peak is over half a perfect crystal's. Glassy ones have 0.15 to 0.4 of it, and some lie between.", "The hybrid's gaps of these glasses can miss those of real films by about 2 eV either way. Silica's is 9.9 eV against a measured 8.9 (Afanas'ev and Stesmans, 2000)."], "quench_ps": 13.8, "partly_crystallised": false, "density_g_cm3": 4.257, "optical_permittivity_zz": 3.203, "gap_ev": {"r2scan": 3.134, "hse06": 4.059, "dielectric_dependent_pbe0": 5.317, "dielectric_dependent_pbe0_with_vibrations": 4.997}, "cations": {"Al": {"anions_around": 4.0, "median_bond_angstrom": 1.779}, "Sr": {"anions_around": 5.65, "median_bond_angstrom": 2.55}}, "largest_force_left_ev_angstrom": 0.049, "structure_from_learned_potential": {"lattice_angstrom": [[12.336, 0.0, 0.0], [0.0, 12.336, 0.0], [0.0, 0.0, 12.336]], "sites_fractional": [["O", 0.2244, 0.4615, 0.1617], ["Sr", 0.212, 0.8615, 0.4359], ["O", 0.395, 0.4465, 0.9767], ["Sr", 0.6158, 0.0158, 0.7363], ["O", 0.8317, 0.3755, 0.2794], ["O", 0.273, 0.0781, 0.8737], ["Sr", 0.5967, 0.7314, 0.719], ["Sr", 0.6435, 0.3106, 0.6611], ["Sr", 0.7056, 0.7632, 0.2575], ["Sr", 0.1245, 0.2473, 0.8787], ["Al", 0.7134, 0.1036, 0.5122], ["Al", 0.2933, 0.7507, 0.986], ["Sr", 0.0793, 0.1034, 0.4045], ["O", 0.0687, 0.5326, 0.4213], ["O", 0.2842, 0.0805, 0.4859], ["Sr", 0.5555, 0.0601, 0.2312], ["Sr", 0.0623, 0.9252, 0.1602], ["O", 0.4587, 0.8935, 0.6964], ["O", 0.9209, 0.5687, 0.1909], ["Sr", 0.254, 0.5872, 0.3867], ["O", 0.6464, 0.9796, 0.5335], ["O", 0.3026, 0.4364, 0.5165], ["Sr", 0.1323, 0.6307, 0.1251], ["Al", 0.1087, 0.5878, 0.8669], ["Sr", 0.821, 0.3634, 0.4738], ["O", 0.1629, 0.59, 0.7346], ["O", 0.6846, 0.625, 0.8646], ["Sr", 0.9264, 0.158, 0.6758], ["O", 0.1104, 0.2878, 0.3829], ["Sr", 0.4795, 0.5529, 0.511], ["Sr", 0.3665, 0.2602, 0.557], ["Sr", 0.8262, 0.4966, 0.7487], ["O", 0.938, 0.8607, 0.7072], ["Sr", 0.0327, 0.4137, 0.2653], ["O", 0.2208, 0.2694, 0.7], ["O", 0.6712, 0.8725, 0.8543], ["O", 0.9989, 0.105, 0.842], ["O", 0.8329, 0.1325, 0.015], ["Sr", 0.5788, 0.7542, 0.9834], ["Sr", 0.5411, 0.4899, 0.8432], ["Sr", 0.3514, 0.8504, 0.1998], ["O", 0.94, 0.9276, 0.9845], ["Sr", 0.5959, 0.3367, 0.3011], ["Sr", 0.4276, 0.9552, 0.9037], ["O", 0.9644, 0.6046, 0.8593], ["Sr", 0.6774, 0.2363, 0.9659], ["O", 0.6804, 0.5341, 0.1773], ["Al", 0.843, 0.9784, 0.3315], ["O", 0.2249, 0.0171, 0.2721], ["O", 0.0713, 0.0969, 0.0505], ["Al", 0.8005, 0.514, 0.2538], ["O", 0.7348, 0.9919, 0.2398], ["O", 0.7548, 0.761, 0.0724], ["Sr", 0.9751, 0.6935, 0.362], ["O", 0.4025, 0.1826, 0.3064], ["O", 0.6276, 0.7091, 0.5036], ["O", 0.8365, 0.0625, 0.4498], ["O", 0.8447, 0.8397, 0.3614], ["O", 0.8226, 0.6527, 0.6061], ["O", 0.2546, 0.8858, 0.0306], ["Sr", 0.0141, 0.6694, 0.6422], ["O", 0.6405, 0.2227, 0.158], ["O", 0.0394, 0.8157, 0.514], ["O", 0.3397, 0.7253, 0.4883], ["Sr", 0.8516, 0.7919, 0.8675], ["O", 0.4257, 0.9544, 0.3472], ["Sr", 0.3182, 0.7429, 0.7051], ["Sr", 0.4602, 0.5356, 0.1437], ["Sr", 0.1074, 0.386, 0.553], ["Sr", 0.2539, 0.099, 0.082], ["O", 0.1698, 0.8764, 0.695], ["O", 0.1481, 0.7569, 0.2738], ["Al", 0.9537, 0.072, 0.9728], ["Sr", 0.2387, 0.0626, 0.6759], ["O", 0.5201, 0.9096, 0.0972], ["Al", 0.2607, 0.4187, 0.0256], ["O", 0.739, 0.1431, 0.6489], ["Al", 0.7288, 0.607, 0.5087], ["O", 0.4414, 0.4685, 0.3188], ["O", 0.7009, 0.3779, 0.8352], ["O", 0.1645, 0.701, 0.9411], ["Al", 0.0468, 0.9056, 0.6272], ["Sr", 0.4938, 0.8665, 0.5038], ["O", 0.5445, 0.1198, 0.8879], ["Sr", 0.8269, 0.1831, 0.2029], ["O", 0.1579, 0.4696, 0.9353], ["Sr", 0.2929, 0.3388, 0.3059], ["O", 0.3357, 0.6807, 0.1041], ["O", 0.0581, 0.0413, 0.5898], ["Sr", 0.3058, 0.4593, 0.7253], ["O", 0.4628, 0.3305, 0.7109], ["Sr", 0.8038, 0.5824, 0.0206], ["O", 0.6773, 0.479, 0.5506], ["O", 0.3969, 0.7574, 0.892], ["O", 0.9251, 0.357, 0.6339], ["Sr", 0.8063, 0.8558, 0.55], ["Sr", 0.7321, 0.957, 0.04], ["Al", 0.3361, 0.0654, 0.3546], ["O", 0.7885, 0.5856, 0.3785], ["O", 0.4566, 0.5941, 0.7008], ["O", 0.6638, 0.2259, 0.4532], ["Sr", 0.3959, 0.2379, 0.8715], ["O", 0.2566, 0.2778, 0.02], ["O", 0.9563, 0.0344, 0.2689], ["Sr", 0.1202, 0.928, 0.8819]]}, "structure_after_r2scan": {"lattice_angstrom": [[12.082, 0.692, -0.045], [0.692, 12.334, -0.229], [-0.045, -0.229, 12.229]], "sites_fractional": [["O", 0.2349, 0.4749, 0.1705], ["Sr", 0.1932, 0.8439, 0.4332], ["O", 0.392, 0.425, 0.9718], ["Sr", 0.6045, 0.0618, 0.7431], ["O", 0.8221, 0.392, 0.28], ["O", 0.2699, 0.0786, 0.8922], ["Sr", 0.5854, 0.7586, 0.7358], ["Sr", 0.6156, 0.3448, 0.6632], ["Sr", 0.6787, 0.8233, 0.2506], ["Sr", 0.1245, 0.2603, 0.8762], ["Al", 0.6874, 0.1288, 0.5118], ["Al", 0.3206, 0.7349, 0.9663], ["Sr", 0.095, 0.0927, 0.4073], ["O", 0.0649, 0.5337, 0.4365], ["O", 0.3086, 0.0339, 0.4796], ["Sr", 0.5433, 0.0928, 0.1922], ["Sr", 0.0665, 0.9122, 0.1606], ["O", 0.4511, 0.9432, 0.7064], ["O", 0.9269, 0.5647, 0.1889], ["Sr", 0.2523, 0.5671, 0.3764], ["O", 0.633, 0.0075, 0.5411], ["O", 0.303, 0.3739, 0.4769], ["Sr", 0.1104, 0.6247, 0.1075], ["Al", 0.122, 0.5753, 0.8578], ["Sr", 0.8426, 0.3207, 0.482], ["O", 0.175, 0.5516, 0.7246], ["O", 0.6926, 0.6361, 0.8574], ["Sr", 0.9244, 0.146, 0.6925], ["O", 0.0213, 0.2716, 0.395], ["Sr", 0.4908, 0.5789, 0.5032], ["Sr", 0.411, 0.2007, 0.5184], ["Sr", 0.8138, 0.5016, 0.7421], ["O", 0.9241, 0.9109, 0.7121], ["Sr", 0.0371, 0.4145, 0.2788], ["O", 0.2102, 0.2527, 0.7002], ["O", 0.6728, 0.8905, 0.8407], ["O", 0.0044, 0.1236, 0.8675], ["O", 0.8192, 0.1541, 0.0317], ["Sr", 0.599, 0.7397, 0.0064], ["Sr", 0.52, 0.5312, 0.8681], ["Sr", 0.3741, 0.8255, 0.1895], ["O", 0.9501, 0.944, 0.9865], ["Sr", 0.6248, 0.3733, 0.3358], ["Sr", 0.4385, 0.9504, 0.911], ["O", 0.9759, 0.6153, 0.8563], ["Sr", 0.6585, 0.2747, 0.9959], ["O", 0.6865, 0.5544, 0.1454], ["Al", 0.8287, 0.9958, 0.337], ["O", 0.231, 0.9693, 0.2716], ["O", 0.0445, 0.1141, 0.0994], ["Al", 0.7954, 0.5314, 0.2437], ["O", 0.7332, 0.0163, 0.2271], ["O", 0.7796, 0.7767, 0.066], ["Sr", 0.9557, 0.7037, 0.357], ["O", 0.3602, 0.1443, 0.2798], ["O", 0.6187, 0.7216, 0.5295], ["O", 0.8039, 0.1162, 0.4237], ["O", 0.8163, 0.8649, 0.3795], ["O", 0.8297, 0.6526, 0.5991], ["O", 0.2661, 0.8661, 0.0234], ["Sr", 0.0245, 0.6319, 0.6127], ["O", 0.5484, 0.2974, 0.1757], ["O", 0.028, 0.8021, 0.5254], ["O", 0.3258, 0.7089, 0.4988], ["Sr", 0.8642, 0.8062, 0.8626], ["O", 0.4662, 0.9311, 0.3253], ["Sr", 0.2993, 0.7023, 0.7015], ["Sr", 0.491, 0.5045, 0.1385], ["Sr", 0.1081, 0.3569, 0.5544], ["Sr", 0.2407, 0.1, 0.0992], ["O", 0.1695, 0.8646, 0.7027], ["O", 0.1361, 0.7353, 0.2675], ["Al", 0.9495, 0.0896, 0.9912], ["Sr", 0.2596, 0.0493, 0.6811], ["O", 0.5316, 0.9063, 0.0963], ["Al", 0.2614, 0.4155, 0.0341], ["O", 0.735, 0.1762, 0.6398], ["Al", 0.7315, 0.6162, 0.5016], ["O", 0.4537, 0.4985, 0.3259], ["O", 0.676, 0.3936, 0.844], ["O", 0.1979, 0.6786, 0.9224], ["Al", 0.0438, 0.9017, 0.632], ["Sr", 0.4868, 0.8912, 0.5159], ["O", 0.5567, 0.1165, 0.9534], ["Sr", 0.8815, 0.1852, 0.219], ["O", 0.1469, 0.467, 0.9503], ["Sr", 0.3593, 0.3331, 0.2709], ["O", 0.41, 0.6705, 0.0652], ["O", 0.0666, 0.0296, 0.5825], ["Sr", 0.3231, 0.4047, 0.6841], ["O", 0.4688, 0.242, 0.7062], ["Sr", 0.8301, 0.5905, 0.0088], ["O", 0.6928, 0.4838, 0.5264], ["O", 0.42, 0.7448, 0.8614], ["O", 0.9318, 0.3492, 0.6499], ["Sr", 0.7935, 0.8589, 0.5691], ["Sr", 0.7268, 0.9772, 0.0232], ["Al", 0.3442, 0.0222, 0.3403], ["O", 0.7697, 0.6203, 0.361], ["O", 0.4585, 0.5347, 0.6875], ["O", 0.5941, 0.239, 0.4646], ["Sr", 0.3977, 0.2284, 0.8922], ["O", 0.253, 0.2767, 0.0442], ["O", 0.9645, 0.0084, 0.2967], ["Sr", 0.1283, 0.9388, 0.8822]]}, "run_times": ["r²SCAN and HSE06 on the channel's crystal in our DFT code (8 atoms): 120 s on 16 vCPUs (Intel Xeon).", "melt and quench of the insulator on the channel with PET-MAD, 10 runs (230 atoms): 908 to 1,190 s each on 16 vCPUs (AMD EPYC, Intel Xeon).", "r²SCAN relaxation of the stack in our DFT code, 10 runs (230 atoms): 244 to 304 s each on 16 vCPUs (AMD EPYC, Intel Xeon).", "melt, quench and vibrations of the glass with PET-MAD, on its energy's gradient, 6 runs (105 atoms): 1,636 to 2,085 s each on 4 vCPUs (Intel Xeon).", "r²SCAN relaxation of the glass in our DFT code, 6 runs (105 atoms): 107 to 632 s each on 16 vCPUs (AMD EPYC, Intel Xeon).", "levels of the glass in our DFT code, once with HSE06 and twice with dielectric-dependent PBE0, 6 runs (105 atoms): 233 to 702 s each on 16 vCPUs (AMD EPYC, Intel Xeon)."]}